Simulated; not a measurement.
{"formula": "Al2MoF9", "space_group": "P-3m1", "property": "electric field gradients and quadrupole couplings", "method": {"name": "r²SCAN+U (U = 2.7 eV on Mo)", "program": "dft", "known_error": "In our tests on 74 crystals, none a known magnet or with a U, 83 quadrupole couplings lay typically 10% from the measured ones, but small ones can be far off, and in four salts with nearly degenerate d orbitals Fe's Mössbauer splittings were mostly 1.6 to 3 times too large."}, "notes": ["The gradients are for atoms at rest. Vzz is the tensor's principal value of largest size. A coupling is the size of eQVzz/h, for the isotope's tabulated quadrupole moment Q (Stone, IAEA, INDC(NDS)-0833, 2021). A site's number counts its element's sites in the structure's order.", "The gradients are those of the magnetic state, whose order, uneven filling of the orbitals or slight distortion can give a site a gradient or an asymmetry that the structure's symmetry forbids. Where it makes a site's atoms differ, the largest is given. An NQR line leaves out the hyperfine field of that order, which would split it.", "The remaining notes are on the crystal's structure and ground state.", "The gap in r²SCAN+U may be too narrow, but a U on Mo or W can also open a gap in a crystal that is really a metal.", "r²SCAN+U can choose the wrong magnetic order, or give one to a crystal that really has none."], "values": {"sites": {"Al": {"Vzz_1e21_V_per_m2": 0.123, "asymmetry": 0.0, "Vzz_axis": "along c", "isotope": "27Al", "quadrupole_coupling_size_MHz": 0.435, "highest_NQR_line_MHz": 0.13}, "Mo": {"Vzz_1e21_V_per_m2": -2.21, "asymmetry": 0.0, "isotope": "95Mo", "quadrupole_coupling_size_MHz": 1.18, "highest_NQR_line_MHz": 0.353}, "F1": {"Vzz_1e21_V_per_m2": 13.1, "asymmetry": 0.01}, "F2": {"Vzz_1e21_V_per_m2": 13.2, "asymmetry": 0.01}}}, "structure": {"cell": {"a": 5.275, "c": 6.665}, "sites": [["Al", "2d", "1/3", "2/3", 0.3507], ["Mo", "1a", 0, 0, 0], ["F", "3f", 0.5, 0, 0.5], ["F", "6i", 0.1753, 0.8247, 0.1913]], "relaxed_in": "r²SCAN+U (U = 2.7 eV on Mo)", "starting_structure": "a calculated one, made by putting other elements into a structure from the Materials Project or the Crystallography Open Database and relaxing it with the learned potential PET-OMat"}, "ground_state": {"method": "r²SCAN+U", "program": "dft", "energy_above_hull_meV_per_atom": 32, "magnetic_order": "antiferromagnetic"}, "notes_on_the_results": {"notes": ["By Löwdin's projections, Al's p orbital along the axis of Vzz holds 0.35 electrons, and the two across it 0.35 each on average. These counts move charge from anions to cations, so they compare only between sites with like neighbours, and to about 0.03 electron. In our tests an imbalance of under 0.2 electron followed the gradient poorly."]}, "run_times": {"this_property": ["r²SCAN+U single point with electric field gradients (24 atoms, 144 k-points, spin-polarised): 24 s on 16 vCPUs (AMD EPYC).", "r²SCAN+U single point (24 atoms, 144 k-points, spin-polarised): 33 s on 16 vCPUs (AMD EPYC).", "Together these used 15 vCPU-minutes."]}}